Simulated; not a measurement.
{"formula": "BaAg3Au2", "space_group": "P6/mmm", "property": "Bader charges", "method": {"name": "r²SCAN, with Bader's analysis of the density", "program": "our DFT code", "known_error": "In our tests on over 100 crystals, our DFT code's and VASP's mean charges of an element differed by 0.01 e in the median, and by about 0.3 e at most, in perchlorates, where our DFT code's match a calculation with all the electrons."}, "notes": ["A Bader charge is not an oxidation state: in a salt it's usually smaller, and in an alloy it also counts how the atoms share the space.", "Our own script averages the atoms' charges, and gives any maximum of the density on a bond between two like atoms of a non-metal or metalloid to those atoms.", "Electrons between the atoms, as in an electride, count as an atom's unless the density has a maximum there.", "The values leave out spin–orbit coupling."], "values": {"mean_charges_e": {"Ba": 1.34, "Ag": -0.07, "Au": -0.57}, "mean_basin_volumes_Å3": {"Ba": 26.3, "Ag": 20.7, "Au": 23.2}}, "structure": {"cell": {"a": 5.822, "c": 4.598}, "sites": [["Ba", "1a", 0, 0, 0], ["Ag", "3g", 0.5, 0, 0.5], ["Au", "2c", "1/3", "2/3", 0]], "relaxed_in": "r²SCAN", "starting_structure": "a calculated one from the Open Quantum Materials Database"}, "ground_state": {"method": "r²SCAN", "program": "our DFT code", "energy_above_hull_meV_per_atom": 55, "magnetic_order": "none"}, "run_times": {"this_property": ["Our DFT code, r²SCAN single point with Bader charges (6 atoms, 891 k-points): 16 s on 4 vCPUs (Intel Xeon)."]}}